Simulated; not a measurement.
{"series": "P in place of Al at the grain boundaries of RuAl (CsCl type)", "what_changes": "the boundary", "about": "These values are gathered from the members' own records, and the series may have further members that aren't given here. A pair of members is compared in the methods that have both. The methods disagree on it if two put it in opposite orders, each by more than any stated margin, and it's otherwise too close to tell if one is within that margin. Signs are counted likewise. A percentage is null where the mean size is within the margin. Agreement between methods doesn't show that they're right.", "quantities": [{"quantity": "segregation energy, in eV: the guest's lowest form at the boundary less its lowest in the bulk, so negative where it's bound", "methods_and_checks": ["r²SCAN relaxations, from a learned potential's search, with the other methods as single points on those structures, scaled to their own lattices. They're at 0 K, with one guest in a small periodic cell. A guest is kept to its named sort of site, in the bulk too, though it may prefer another. In our tests on 6 cases in conducting compounds, twice the area moved the lowest segregation energy by 0.03 eV on average (3% of the mean size, and at most 0.05 eV), and the change in the work of separation by 0.02 eV on average (2% of the mean size, and at most 0.03 eV). Harder searches on other potentials found a form over 0.05 eV lower, in the bulk or at the boundary, in 1 of 20 random cases, and on the faces in 1 of 20. The wider cells were of NiAl, RuAl and TiN, the searches were in those, ZrN and TaN, and neither had a silicide or an antisite. Too few measurements could be compared to pass or fail our segregation energies in conducting compounds. Against the only one, a loosely measured free energy in NiAl, r²SCAN bound the guest too strongly, by 438% of the measured size."], "members": [{"member": "Σ3 (112)[1-10] symmetric tilt boundary", "note": "In r²SCAN, at the boundary, the cell without the guest is magnetic, which may be an artefact.", "r²SCAN": 0.06, "PBEsol": 0.06, "RPBE": 0.01}, {"member": "Σ5 (210)[001] symmetric tilt boundary", "r²SCAN": -0.84, "PBEsol": -0.75, "RPBE": -0.8}, {"member": "Σ5 (310)[001] symmetric tilt boundary", "r²SCAN": -0.61, "PBEsol": -0.59, "RPBE": -0.59}, {"member": "Σ7 (321)[-111] symmetric tilt boundary", "r²SCAN": -0.58, "PBEsol": -0.54, "RPBE": -0.57}, {"member": "Σ3 (111)[1-10] symmetric tilt boundary", "r²SCAN": -0.14, "PBEsol": -0.08, "RPBE": -0.13}, {"member": "Σ9 (221)[1-10] symmetric tilt boundary", "r²SCAN": -0.63, "PBEsol": -0.59, "RPBE": -0.62}], "agreement": {"margin": 0.05, "all methods": {"on_each_member's_sign": {"agree": 5, "disagree": 0, "too_close_to_tell": 1}, "on_each_pair's_order": {"agree": 12, "disagree": 0, "too_close_to_tell": 3}}, "PBEsol against r²SCAN": {"on_each_member's_sign": {"agree": 6, "disagree": 0}, "on_each_pair's_order": {"agree": 12, "disagree": 0, "too_close_to_tell": 3}, "mean_difference": 0.0417, "mean_absolute_difference_as_percent_of_the_mean_size": 8.7, "mean_absolute_difference_in_changes_between_members_as_percent_of_their_mean_size": 9.5}, "RPBE against r²SCAN": {"on_each_member's_sign": {"agree": 5, "disagree": 0, "too_close_to_tell": 1}, "on_each_pair's_order": {"agree": 12, "disagree": 0, "too_close_to_tell": 3}, "mean_difference": 0.00667, "mean_absolute_difference_as_percent_of_the_mean_size": 4.9, "mean_absolute_difference_in_changes_between_members_as_percent_of_their_mean_size": 8.0}}}, {"quantity": "change in the ideal work of separation, in eV for each guest, when the boundary is parted into two free faces, with the guest in its lowest form on or just under either face", "methods_and_checks": ["r²SCAN relaxations, from a learned potential's search, with the other methods as single points on those structures, scaled to their own lattices. They're at 0 K, with one guest in a small periodic cell. A guest is kept to its named sort of site, in the bulk too, though it may prefer another. In our tests on 6 cases in conducting compounds, twice the area moved the lowest segregation energy by 0.03 eV on average (3% of the mean size, and at most 0.05 eV), and the change in the work of separation by 0.02 eV on average (2% of the mean size, and at most 0.03 eV). Harder searches on other potentials found a form over 0.05 eV lower, in the bulk or at the boundary, in 1 of 20 random cases, and on the faces in 1 of 20. The wider cells were of NiAl, RuAl and TiN, the searches were in those, ZrN and TaN, and neither had a silicide or an antisite. Too few measurements could be compared to pass or fail our changes to cohesion in conducting compounds. r²SCAN had the right sign for 0 of 2 guests that mechanical tests find to strengthen NiAl's boundaries, or for 2 of 2 with the guest left where the cut finds it. No other compound was checked."], "members": [{"member": "Σ3 (112)[1-10] symmetric tilt boundary", "note": "In r²SCAN, at the boundary, the cell without the guest is magnetic, which may be an artefact. In r²SCAN, on the faces, the cell without the guest is magnetic, which may be an artefact.", "r²SCAN": -0.95, "PBEsol": -0.79, "RPBE": -0.97}, {"member": "Σ5 (210)[001] symmetric tilt boundary", "note": "In r²SCAN, on the faces, the cell without the guest is magnetic, which may be an artefact.", "r²SCAN": 0.24, "PBEsol": 0.32, "RPBE": 0.15}, {"member": "Σ5 (310)[001] symmetric tilt boundary", "note": "In r²SCAN, PBEsol and RPBE, on the faces, the cell without the guest is magnetic, and the guest can change its moments.", "r²SCAN": -0.02, "PBEsol": 0.08, "RPBE": -0.01}, {"member": "Σ7 (321)[-111] symmetric tilt boundary", "note": "In r²SCAN, on the faces, the cell without the guest is magnetic, which may be an artefact.", "r²SCAN": -0.28, "PBEsol": -0.12, "RPBE": -0.31}, {"member": "Σ3 (111)[1-10] symmetric tilt boundary", "note": "In r²SCAN, PBEsol and RPBE, on the faces, the cell without the guest is magnetic, and the guest can change its moments. So its faces are metastable, and the value of a guest that disturbs them is unsure by up to about 0.8 eV. ", "r²SCAN": -0.93, "PBEsol": -1.07, "RPBE": -0.98}, {"member": "Σ9 (221)[1-10] symmetric tilt boundary", "note": "In r²SCAN, PBEsol and RPBE, on the faces, the cell without the guest is magnetic, and the guest can change its moments. So its faces are metastable, and the value of a guest that disturbs them is unsure by up to about 0.4 eV.", "r²SCAN": -0.31, "PBEsol": -0.15, "RPBE": -0.35}], "agreement": {"margin": 0.05, "all methods": {"on_each_member's_sign": {"agree": 5, "disagree": 0, "too_close_to_tell": 1}, "on_each_pair's_order": {"agree": 13, "disagree": 0, "too_close_to_tell": 2}}, "PBEsol against r²SCAN": {"on_each_member's_sign": {"agree": 5, "disagree": 0, "too_close_to_tell": 1}, "on_each_pair's_order": {"agree": 13, "disagree": 0, "too_close_to_tell": 2}, "mean_difference": 0.0867, "mean_absolute_difference_as_percent_of_the_mean_size": 29.3, "mean_absolute_difference_in_changes_between_members_as_percent_of_their_mean_size": 20.7}, "RPBE against r²SCAN": {"on_each_member's_sign": {"agree": 5, "disagree": 0, "too_close_to_tell": 1}, "on_each_pair's_order": {"agree": 13, "disagree": 0, "too_close_to_tell": 2}, "mean_difference": -0.0367, "mean_absolute_difference_as_percent_of_the_mean_size": 8.8, "mean_absolute_difference_in_changes_between_members_as_percent_of_their_mean_size": 6.9}}}]}